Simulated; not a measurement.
{"kind": "a ferroelectric domain wall's energy and its barrier to moving", "material": "LiI", "phase": "wurtzite (P6₃mc), whose non-polar parent has flat hexagonal layers. That phase is assumed, and needn't be the stable one, nor switch in practice", "condition": "a bulk crystal strained across its polar axis, by −3% in both directions, with c relaxed, as in a film", "wall": "180° wall on (31-40), an IDB* with a kink every 3½ cells, whose step moves those kinks", "method": "Plane-wave PAW DFT at 0 K, with no applied field and no zero-point energy, in our DFT code, whose builds are named with the runs below. The main method is r²SCAN+rVV10, on whose forces the structures were relaxed. The periodic cell has 140 sites and two walls, and is 37 Å long. Its first two vectors are the single domain's, and its third was free, under that domain's own stress, so that the energies are enthalpies. The two domains were joined at a plane and relaxed, from 3 starts. The learned potential PET-MAD then relaxed 15 shaken or shifted copies of one wall, and DFT tried 1 of the other forms that it found. The step is a climbing elastic band of 9 images, on which one wall moves by 1.05 Å to its next like place, everywhere at once. PET-MAD relaxed 4 starting paths, and DFT 1 of them, with steps that the potential proposed. All that was done again in r²SCAN and PBEsol, each from its own relaxed crystal. The values in LDA and HSE06 are single points on the main method's structures, stretched to each one's own lattice, which tend to agree better than separate relaxations would. VASP 6.6.1 repeated the main method's points, with its own PAW potentials at 600 eV, and a roughly converged run put another spin state of one structure 5.3 eV higher. Our DFT code's energies are on a 3×2×1 k-mesh through Γ, where the relaxations had it shifted, at a cutoff of 390 eV (300 in HSE06). Its search for lower electronic states was on for each of those points, which were closed shells, without spin. A real wall moves far more easily, by small nuclei and with the help of heat.", "numerical_checks": "In a few early wurtzites and PbTiO₃, VASP's wall energies and barriers on the same structures lay within 3% of these. In 19 walls a search three times as wide changed no energy by over 0.1%, and lowered no barrier by over 3.4 mJ/m² (7%). In short cells of 17 wurtzites and PbTiO₃ the RPA's wall energies lay 3 to 14% over r²SCAN's, and its barriers within 9%. In AgI, CuI and CuBr its energies were 25 to 290% higher, and its barriers up to 41%. In nine fluorites its energies lay within 3%, but for the Pbca wall's, which were about 10 mJ/m² (35 to 71%) lower, and its barriers were up to 54% higher. In longer cells GaN's values moved by under 1%, and the energy and barrier of PbTiO₃'s 90° wall by 1.5 and 11%.", "series": ["The 180° wall on (31-40), an IDB* with a kink every 3½ cells, whose step moves those kinks, in bulk LiI that is strained across its polar axis, changing the biaxial strain"], "lab_check": "No measured barrier or binding energy was found, nor any directly measured wall energy, so those are unchecked. The main method met five of six marks on walls' structure and gap, which were set beforehand. At GaN's (10-10) wall one domain's Ga layers lie 7.5 pm along c from the other's N layers, against a measured 8 ± 1 (7% less), and the wall expands by 4.7 pm, against 0 ± 4, which is the miss (1.7% of the planes' spacing; Labat et al., doi:10.1021/acsnano.5b03857). That plane is lower than (11-20), as is seen. The gap there is unchanged within 0.4%, where luminescence suggests a fall of 0.55% (arXiv:1607.04036). That met its mark only barely, so small changes of a gap shouldn't be trusted. In GaN with 31% Sc, the steps between facing columns are 2% larger for the metals, and 15% smaller for N, than those imaged in a film that its authors modelled at that share (arXiv:2312.08645).", "wall_energy_mJ_per_m2": {"r²SCAN+rVV10": 41.3, "r²SCAN": 34.6, "PBEsol": 34.4, "LDA": 43.3, "HSE06": 32.0, "r²SCAN+rVV10 in VASP": 41.8}, "barrier_to_one_step_mJ_per_m2": {"r²SCAN+rVV10": 22.0, "r²SCAN": 19.2, "PBEsol": 20.5, "LDA": 24.5, "HSE06": 18.1, "r²SCAN+rVV10 in VASP": 21.7}, "frame": "The wall lies in the xy plane, with the domain A above it and B below, and a step moves it upwards, so that B grows. From the non-polar parent, A's cations are shifted against its anions towards +x, and B's towards −x, and at a 90° wall both towards +z as well. A row is a line of atoms along x.", "in_r²SCAN+rVV10": {"single_domain": {"lattice_Å": {"a": 4.368, "c": 7.507}, "tensile_stress_GPa": {"a": -0.9, "c": 0.0}, "change_of_polarisation_as_the_wall_passes_by_Berry_phases_µC_per_cm2": 49.9}, "expansion_across_the_wall_pm": 6, "offset_of_A's_cation_lattice_from_B's_along_x_and_y_pm": [170, -1], "rows_across_the_wall": {"columns": "element, height above the wall (Å), shift along x (Å) from the middle of its three anions in the basal plane and the two along c", "rows": ["Li -8.6 -1.016", "Li -8.2 -1.014", "Li -7.5 -1.014", "Li -7.2 -1.014", "Li -6.5 -1.019", "Li -6.1 -1.012", "Li -5.4 -1.021", "Li -5.1 -1.016", "Li -4.4 -1.020", "Li -4.0 -1.006", "Li -3.3 -1.008", "Li -3.0 -0.998", "Li -2.3 -0.970", "Li -1.9 -0.998", "Li -1.2 -0.972", "Li -0.9 -0.949", "Li -0.2 -0.959", "Li 0.2 0.959", "Li 0.9 0.949", "Li 1.2 0.972", "Li 1.9 0.998", "Li 2.3 0.970", "Li 3.0 0.997", "Li 3.3 1.008", "Li 4.0 1.006", "Li 4.4 1.020", "Li 5.1 1.016", "Li 5.4 1.021", "Li 6.1 1.012", "Li 6.5 1.019", "Li 7.2 1.013", "Li 7.5 1.014", "Li 8.2 1.014", "Li 8.6 1.015"]}, "bonds_and_charges": {"about": "An ion's neighbours are the counter-ions within 1.27 times the mean of its three shortest bonds.", "in_a_domain": {"Li": {"ions_by_number_of_neighbours": {"4": 2}, "shortest_mean_longest_bond_Å": [2.716, 2.723, 2.738], "least_and_most_Bader_charge": [0.89, 0.89]}, "I": {"least_and_most_Bader_charge": [-0.89, -0.89]}}, "within_2.9_Å_of_the_wall": {"Li": {"ions_by_number_of_neighbours": {"4": 10}, "shortest_mean_longest_bond_Å": [2.695, 2.72, 2.754], "least_and_most_Bader_charge": [0.89, 0.89]}, "I": {"least_and_most_Bader_charge": [-0.89, -0.89]}}, "the_same_at_the_top_of_the_step": {"Li": {"ions_by_number_of_neighbours": {"3": 1, "4": 10}, "shortest_mean_longest_bond_Å": [2.649, 2.714, 2.792], "least_and_most_Bader_charge": [0.89, 0.89]}, "I": {"least_and_most_Bader_charge": [-0.89, -0.88]}}}, "step": {"wall's_area_in_the_cell_Å2": 118.2, "images'_energies_meV": [0, 13, 99, 162, 98, 90, 162, 136, 63, 7, 0], "share_of_the_step's_dipole_by_formal_charges": [0.0, 0.02, 0.12, 0.27, 0.43, 0.56, 0.73, 0.82, 0.92, 0.99, 1.0], "furthest_move": "Li, by 1.71 Å", "order": "The cell's 2 moving rows go one after another."}}, "in_r²SCAN": {"lattice_Å": {"a": 4.409, "c": 7.559}, "tensile_stress_GPa": {"a": -0.9, "c": 0.0}, "change_of_polarisation_as_the_wall_passes_by_Berry_phases_µC_per_cm2": 48.6}, "in_PBEsol": {"lattice_Å": {"a": 4.36, "c": 7.479}, "tensile_stress_GPa": {"a": -0.8, "c": 0.0}, "change_of_polarisation_as_the_wall_passes_by_Berry_phases_µC_per_cm2": 49.8}, "band_edges": {"about": "On the k-mesh, with the potentials lined up in the middles of the domains.", "r²SCAN+rVV10": {"gap_of_a_single_domain_eV": 4.997, "gap_of_the_cell_with_walls_eV": 4.999, "shifts_of_its_valence_and_conduction_edges_eV": [0.01, 0.01]}, "HSE06": {"gap_of_a_single_domain_eV": 5.386, "gap_of_the_cell_with_walls_eV": 5.389, "shifts_of_its_valence_and_conduction_edges_eV": [0.01, 0.01]}}, "structure_in_r²SCAN+rVV10": {"about": "The atoms within 5.5 Å of the plane where the domains were joined, in Å.", "cell": [[7.507, 0.0, 0.0], [0.0, 15.748, 0.0], [0.001, 9.063, 36.849]], "atoms": ["Li 2.968 -1.346 -5.480", "I 0.231 -1.326 -5.415", "Li -0.778 7.775 -5.096", "I 3.990 7.739 -5.112", "Li 2.968 10.160 -4.418", "I 0.230 10.191 -4.362", "Li -0.767 3.541 -4.035", "I 4.005 3.507 -4.092", "Li 2.987 5.910 -3.363", "I 0.251 5.959 -3.352", "Li -0.773 -0.709 -2.953", "I 3.999 -0.749 -3.038", "Li 2.948 1.663 -2.424", "I 0.202 1.721 -2.276", "Li -0.771 10.804 -1.896", "I 4.000 10.749 -1.973", "Li 2.947 13.161 -1.359", "I 0.204 13.227 -1.198", "Li -0.787 6.622 -0.944", "I 3.969 6.497 -0.907", "Li 2.958 8.916 -0.277", "I 0.211 8.994 -0.142", "Li 0.929 2.332 0.278", "I 3.676 2.254 0.142", "Li 4.674 4.626 0.944", "I -0.082 4.751 0.907", "Li 0.941 13.836 1.361", "I 3.685 13.769 1.200", "Li 4.659 0.445 1.897", "I -0.112 0.499 1.975", "Li 0.939 9.585 2.424", "I 3.686 9.528 2.277", "Li 4.660 11.958 2.957", "I -0.111 11.998 3.039", "Li 0.900 5.339 3.363", "I 3.636 5.289 3.352", "Li 4.654 7.708 4.035", "I -0.118 7.741 4.091", "Li 0.919 1.087 4.421", "I 3.658 1.057 4.363", "Li 4.665 3.475 5.096", "I -0.103 3.508 5.110", "Li 0.921 12.594 5.480", "I 3.658 12.573 5.420"]}, "run_times": ["r²SCAN+rVV10 relaxation of the unit cell in our DFT code, with starts or steps proposed by the learned potential PET-MAD, and its Berry phases, 2 runs (4 atoms): 23 to 27 s each on 8 vCPUs (AMD EPYC).", "r²SCAN+rVV10 relaxations and elastic bands of a clean wall in our DFT code, with starts or steps proposed by the learned potential PET-MAD (140 atoms): 3,729 s on 16 vCPUs (AMD EPYC 9755).", "r²SCAN+rVV10 single points in our DFT code, with a search for lower electronic states (140 atoms): 327 s on 16 vCPUs (Intel Xeon).", "LDA relaxation of the unit cell in our DFT code, with starts or steps proposed by the learned potential PET-MAD, and its Berry phases, 2 runs (4 atoms): 21 to 56 s each on 8 vCPUs (AMD EPYC, Intel Xeon).", "LDA single points in our DFT code, with a search for lower electronic states (140 atoms): 108 s on 16 vCPUs (AMD EPYC).", "HSE06 relaxation of the unit cell in our DFT code, with starts or steps proposed by the learned potential PET-MAD, 2 runs (4 atoms): 25 to 31 s each on 8 vCPUs (AMD EPYC).", "HSE06 single points in our DFT code, with a search for lower electronic states (140 atoms): 2,166 s on 16 vCPUs (AMD EPYC).", "r²SCAN relaxation of the unit cell in our DFT code, with starts or steps proposed by the learned potential PET-MAD, and its Berry phases, 2 runs (4 atoms): 21 to 28 s each on 8 vCPUs (AMD EPYC).", "r²SCAN relaxations and elastic bands of a clean wall in our DFT code, with starts or steps proposed by the learned potential PET-MAD (140 atoms): 5,013 s on 16 vCPUs (Intel Xeon).", "r²SCAN single points in our DFT code, with a search for lower electronic states (140 atoms): 269 s on 16 vCPUs (Intel Xeon 6975P-C).", "PBEsol relaxation of the unit cell in our DFT code, with starts or steps proposed by the learned potential PET-MAD, and its Berry phases, 2 runs (4 atoms): 48 to 49 s each on 8 vCPUs (AMD EPYC, Intel Xeon).", "PBEsol relaxations and elastic bands of a clean wall in our DFT code, with starts or steps proposed by the learned potential PET-MAD (140 atoms): 2,169 s on 16 vCPUs (Intel Xeon).", "PBEsol single points in our DFT code, with a search for lower electronic states (140 atoms): 247 s on 16 vCPUs (AMD EPYC 9755)."]}